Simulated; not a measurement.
{"formula": "GdScSb", "space_group": "P4/nmm", "property": "relaxed structure and formation energy", "method": {"name": "r²SCAN+rVV10", "program": "dft", "known_error": "On compounds with a large volume per atom in our tests, it missed measured formation enthalpies by 0.06 eV per atom and volumes by 1.7% on average. Its competing phases and elements may have used one too. Put on one zero, their energies agreed within 0.13 meV per atom in nine of ten, but about one magnetic run in fifty ended in another state."}, "notes": ["A learned potential took the relaxation's first steps, and DFT finished it. No distortion of lower symmetry was looked for, except any that an order of spins or orbitals brings, so the crystal may be unstable against one.", "The values with spin–orbit coupling rest on a further run, with no atom moved and the spins started along c. All the others leave it out.", "The hull is built from a list of measured and predicted phases of these elements, in the same method. Most of those were relaxed by a learned potential and then loosely by DFT, which in a few left the potential's cell as it was.", "In our tests the cohesive energies of 22 transition metals missed by 0.4 eV per atom on average, and a compound carries its elements' errors in proportion.", "The states at the Fermi level are averaged over about 0.1 eV.", "r²SCAN+rVV10 can give a metal moments that are too large, or that the real one lacks, and can choose the wrong order."], "caution": "Some of these results are doubtful; see the notes after them.", "structure": {"origin_choice": 2, "cell": {"a": 4.328, "c": 8.3}, "sites": [["Gd", "2c", 0.25, 0.25, 0.3543], ["Sc", "2a", 0.75, 0.25, 0], ["Sb", "2c", 0.25, 0.25, 0.7441]], "relaxed_in": "r²SCAN+rVV10", "before_relaxation": {"source": "a calculated one from the Open Quantum Materials Database", "space_group": "P4/nmm", "origin_choice": 2, "cell": {"a": 4.351, "c": 8.218}, "sites": [["Gd", "2c", 0.25, 0.25, 0.3494], ["Sc", "2a", 0.75, 0.25, 0], ["Sb", "2c", 0.25, 0.25, 0.737]]}}, "values": {"formation_energy_eV_per_atom": -1.01, "energy_above_hull_meV_per_atom": 0, "cohesive_energy_eV_per_atom": 4.78, "band_gap_eV": 0.0, "states_at_fermi_level_per_eV_per_atom": 0.52, "unenhanced_sommerfeld_coefficient_mJ_per_K2_per_mol_of_atoms": 1.21, "density_g_per_cm3": 6.92, "volume_Å3_per_atom": 25.91, "magnetic_order": "ferrimagnetic", "kind_of_order_is_decided_in_this_method": true, "net_moment_μB_per_formula_unit": 0.47, "formation_energy_with_spin_orbit_eV_per_atom": -1.011, "band_gap_with_spin_orbit_eV": 0.0, "states_at_fermi_level_with_spin_orbit_per_eV_per_atom": 0.52, "dimensions_of_bonding": 3, "is_polar": false, "nearest_neighbours_Å": {"Sc–Sb": 3.03, "Gd–Sb": 3.17}, "neighbours": {"Gd": "5 Sb (4 at 3.17 and 1 at 3.24 Å), 4 Sc at 3.65 Å and 4 Gd at 3.90 Å", "Sc": "4 Sb at 3.03 Å, 4 Sc at 3.06 Å and 4 Gd at 3.65 Å", "Sb": "4 Sc at 3.03 Å and 5 Gd (4 at 3.17 and 1 at 3.24 Å)"}, "lowest_mixture_of_other_formulas": [{"formula": "Gd2Sb", "space_group": "I4/mmm", "share_of_atoms": 0.5, "formation_energy_eV_per_atom": -1.021, "structure_is_by_analogy": true}, {"formula": "Sc2Sb", "space_group": "P4/nmm", "share_of_atoms": 0.5, "formation_energy_eV_per_atom": -0.915, "structure_is_from": "the Materials Project"}], "energy_above_that_mixture_meV_per_atom": -42}, "notes_on_the_results": {"notes": ["The formation energy is relative to ferromagnetic hcp Gd, hcp Sc (ferromagnetic in r²SCAN+rVV10, unlike the real metal; the moments lower it by about 40 meV per atom) and rhombohedral Sb.", "Learned potentials relaxed some other structures of this formula and put them higher, and DFT didn't calculate them, so one may still be lower. The nearest is in space group I4/mmm, and is estimated to lie about 15 meV per atom higher.", "The relaxed crystal is itself among the listed phases, one built by analogy with a form of TbScSb."]}, "run_times": {"relaxation_and_ground_state": ["r²SCAN+rVV10 single point, 7 runs (6 atoms, spin-polarised): from 13 s (300 k-points, light settings) to 31 s (294 k-points, light settings) on 4 vCPUs (AMD EPYC), summing to 2.2 min.", "r²SCAN+rVV10 single point, 5 runs (12 atoms, spin-polarised): from 11 s (196 k-points, light settings) to 29 s (192 k-points, light settings) on 16 vCPUs (AMD EPYC), summing to 94 s.", "r²SCAN+rVV10 relaxation, 3 runs (spin-polarised): from 12 s (6 atoms, 216 k-points, 5 steps) to 35 s (12 atoms, 150 k-points, 7 steps) on 16 vCPUs (AMD EPYC), summing to 69 s.", "r²SCAN+rVV10 single point with band energies (12 atoms, 288 k-points, bands at 100 k-points, spin-polarised): 46 s on 16 vCPUs (AMD EPYC).", "r²SCAN+rVV10 single point with density of states (12 atoms, 98 k-points, 784-point k-mesh for the density of states, spin-polarised): 17 s on 16 vCPUs (AMD EPYC).", "r²SCAN+rVV10+SOC single point with density of states (12 atoms, 98 k-points, 784-point k-mesh for the density of states): 9.8 min on 16 vCPUs (AMD EPYC).", "Together these used 3.8 vCPU-hours."]}}